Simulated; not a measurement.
{"formula": "LaMg2Pt", "space_group": "Cmcm", "property": "orbital make-up of the electronic states", "method": {"name": "r²SCAN, with Löwdin's projections of the states", "program": "our DFT code", "known_error": "In our tests on 61 crystals, our DFT code and VASP agreed within 0.05 eV on a centre and 1 point on a share nine times in ten, but another choice of orbitals often changes a share by 10 to 60% of itself, and typically moves a centre by 0.1 eV, or by 0.3 for an early metal's d and 0.7 for a metal's p."}, "notes": ["Our DFT code projects the states on free atoms' orbitals, made orthogonal by Löwdin's method, and our own script averages over energy, so counts and shares are approximate.", "A shell's centre is the mean energy of the middle 80% of its filled states, over all its element's atoms, and its marks are the means around their 10% and 90% points. Its count includes its share of the bonds, so a formally empty shell has one too.", "Energies are from the Fermi level, and states are counted down to −12 eV, or −17 for La 5d. A shell may have gaps between its marks, so its centre is a mean and needn't be a level. Weight in a distant band can pull a mark far out, and the centre too.", "Densities of states are of both spins, and are converged to about 5%, except beside narrow peaks and in dips. Those at the Fermi level are averaged over about 0.1 eV, so beside a steep edge they take in its tail.", "The d shell of La is wide enough to take in part of the neighbours' states, so its weight in the filled states and at the Fermi level can be too high.", "The f shell of La is empty in the free atom, so its count is mixed in from other states, and its weight in the filled states and at the Fermi level depends much on the projection.", "These states are calculated without spin–orbit coupling, which would split Pt 5d."], "caution": "Some of these results are doubtful; see the notes after them.", "values": {"filled_shells": {"La 5d": {"electrons_per_atom": 2.6, "centre_eV": -2.08, "lower_mark_eV": -4.4, "upper_mark_eV": -0.3}, "La 4f": {"electrons_per_atom": 0.2, "centre_eV": -1.74, "lower_mark_eV": -3.7, "upper_mark_eV": -0.2}, "Pt 5d": {"electrons_per_atom": 9.2, "centre_eV": -3.48, "lower_mark_eV": -4.1, "upper_mark_eV": -2.6}}, "states_at_the_fermi_level_per_eV_per_atom": 0.52, "mean_states_per_eV_per_atom_in_ranges_from_the_fermi_level": {"−1.5 to 0 eV": 0.49, "−0.3 to 0 eV": 0.54, "0 to 0.3 eV": 0.5, "0 to 1.5 eV": 0.61}, "shares_at_the_fermi_level_percent": {"La 5d": 48, "Pt 5d": 6, "La 4f": 5, "the rest": 40}, "states_at_the_fermi_level_per_eV_per_atom_of_its_element": {"La 5d": 1.0, "La 4f": 0.11, "Pt 5d": 0.13}}, "structure": {"cell": {"a": 4.31, "b": 10.463, "c": 8.325}, "sites": [["La", "4c", 0, 0.0602, 0.25], ["Mg", "8f", 0, 0.3436, 0.0549], ["Pt", "4c", 0, 0.7745, 0.25]], "relaxed_in": "r²SCAN", "starting_structure": "a calculated one from the Open Quantum Materials Database"}, "ground_state": {"method": "r²SCAN", "program": "our DFT code", "energy_above_hull_meV_per_atom": 0, "magnetic_order": "none"}, "notes_on_the_results": {"notes": ["Within 1.5 eV of the Fermi level the density of states, per eV and atom and averaged over about 0.1 eV, is highest (0.97) at the upper end of that range. Within 1.5 eV of the Fermi level it is lowest (0.29) at the lower end of that range.", "The rest of the states lies in shells that aren't named, such as most elements' outer s, or in no orbital, as between the atoms. At the Fermi level it is so large that the named shells are a poor description. Most metals' empty p shells aren't projected on, so their neighbours' counts and shares take in part of that weight."]}, "run_times": {"this_property": ["Our DFT code, r²SCAN single point with density of states (8 atoms, 405 k-points, 2,312-point k-mesh for the density of states): 25 s on 16 vCPUs (AMD EPYC)."]}}